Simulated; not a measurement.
{"formula": "Mo3Ga", "space_group": "Pm-3n", "property": "relaxed structure and ground state", "method": {"name": "r²SCANh", "program": "dft", "in_general": "The crystal is relaxed with density functional theory in a plane-wave PAW code, using r²SCANh, a hybrid of r²SCAN with a tenth of exact exchange, with spin. DFT starts from a learned potential's guess (PET-MAD or PET-OMat) where that lies near the starting structure, and from the starting structure too where the guess goes far. A few collinear magnetic orders are tried wherever a moment survives, and the relaxation keeps the starting symmetry unless such an order lowers it. All this is at 0 K, for perfectly ordered crystals, without zero-point energy, spin–orbit coupling, a Hubbard U or long-range dispersion forces. Here r²SCAN relaxes each crystal first and searches its magnetic orders. r²SCANh then relaxes it again on a coarser k-mesh, and its energy is corrected to the usual mesh by the change that r²SCAN shows between the two. That leaves an error of about 2 meV per atom in an insulator, and up to 20 in a metal. Where both functionals give a crystal no moments and a gap of over 0.15 eV, and r²SCAN shows that the coarser mesh displaces its structure, that is corrected in the same way."}, "notes": ["r²SCANh began from r²SCAN's result, and ran on a coarser k-mesh. Its energy is corrected to the usual mesh by the change that r²SCAN shows between the two, which in a metal leaves it uncertain by 5 to 20 meV per atom."], "structure": {"cell": {"a": 4.924}, "sites": [["Mo", "6c", 0.25, 0, 0.5], ["Ga", "2a", 0, 0, 0]], "relaxed_in": "r²SCANh", "starting_structure": "a measured one from the Crystallography Open Database", "before_relaxation": {"space_group": "Pm-3n", "cell": {"a": 4.945}, "sites": [["Mo", "6c", 0.25, 0, 0.5], ["Ga", "2a", 0, 0, 0]]}}, "values": {"volume_Å3_per_atom": 14.92, "density_g_per_cm3": 9.95, "formation_energy_eV_per_atom": -0.195, "band_gap_eV": 0.0, "magnetic_order": "none"}, "measured": ["Measured at 300 K: a = 4.945 Å (Routledge et al., Chemistry of Materials, 2021; COD 4003990). The relaxed volume is 1.3% smaller."], "notes_on_the_results": {"notes": ["Relaxed Mo₃Ga: space group Pm-3n, 8 atoms in the primitive cell, 14.92 Å³ per atom, 9.95 g/cm³", "Neighbours: Mo has 10 Mo (2 at 2.46 and 8 at 3.02 Å) and 4 Ga at 2.75 Å. Ga has 12 Mo at 2.75 Å [icosahedron].", "Formation energy: −0.195 eV per atom, from bcc Mo (space group Im-3m) and α-Ga (space group Cmce).", "Magnetism: no moments. No lower state with moments came from a search in r²SCAN, or from a start with high spins in r²SCANh.", "r²SCAN had relaxed the crystal to 15.06 Å³ per atom.", "Band gap (r²SCANh): none, so it is a metal."]}, "run_times": {"this_calculation": ["r²SCAN single point, 7 runs (8 atoms): from 3 s (5×5×5 k-mesh) to 5 s (686 k-points) on 4 vCPUs (AMD EPYC), summing to 31 s.", "r²SCAN relaxation (8 atoms, 500 k-points, 4 steps): 5 s on 4 vCPUs (AMD EPYC).", "r²SCANh single point, 3 runs (8 atoms, 5×5×5 k-mesh): from 45 s to 1.8 min (both of those: spin-polarised) on 16 vCPUs, summing to 3.3 min.", "r²SCANh relaxation (8 atoms, 5×5×5 k-mesh, 4 steps): 44 s on 16 vCPUs (AMD EPYC).", "Together these used 67 vCPU-minutes."]}}